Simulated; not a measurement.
{"formula": "Ho2BiO2", "space_group": "I4/mmm", "property": "Bader charges", "method": {"name": "r²SCAN, with Bader's analysis of the density", "program": "our DFT code", "known_error": "In our tests on ten compounds of lanthanides with 4f in the core, our DFT code's charge on the lanthanide was 0.03 to 0.08 e higher than VASP's, and no other element's differed by more."}, "notes": ["A Bader charge is not an oxidation state: in a salt it's usually smaller, and in an alloy it also counts how the atoms share the space.", "Our own script averages the atoms' charges, and gives any maximum of the density on a bond between two like atoms of a non-metal or metalloid to those atoms.", "Electrons between the atoms, as in an electride, count as an atom's unless the density has a maximum there.", "The values leave out spin–orbit coupling.", "The remaining notes are on the crystal's structure and ground state.", "Ho is calculated as trivalent, with its 4f electrons held in the core, so their moment and levels are left out. Its PAW file is pslibrary's, regenerated with an added f projector that was set by agreement with VASP.", "The ground state's values with spin–orbit coupling are our DFT code's without it, plus the changes that VASP finds in r²SCAN, since our DFT code can't add it with our PAW files that hold 4f electrons in the core."], "values": {"mean_charges_e": {"Ho": 2.02, "Bi": -1.23, "O": -1.41}, "mean_basin_volumes_Å3": {"Ho": 15.1, "Bi": 43.2, "O": 12.7}}, "structure": {"cell": {"a": 3.838, "c": 13.393}, "sites": [["Ho", "4e", 0, 0, 0.3315], ["Bi", "2a", 0, 0, 0], ["O", "4d", 0, 0.5, 0.25]], "relaxed_in": "r²SCAN", "starting_structure": "a calculated one from the Materials Project"}, "ground_state": {"method": "r²SCAN", "program": "our DFT code", "energy_above_hull_meV_per_atom": 0, "magnetic_order_without_4f_moments": "none"}, "run_times": {"this_property": ["Our DFT code, r²SCAN single point with Bader charges (5 atoms, 972 k-points): 8 s on 4 vCPUs (AMD EPYC)."]}}